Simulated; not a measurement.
{"formula": "HfNb2Ga2", "space_group": "P4/mbm", "property": "plasma frequency and Fermi velocity", "method": {"name": "r²SCAN", "program": "The DFT code and BoltzTraP2 26.3.1", "known_error": "In our tests on 28 metals, its plasma frequencies missed the measured ones by 13% in the median and were mostly too high, most of all in the magnets Fe and FeSn, at 1.7 and 2.6 times the measured."}, "notes": ["BoltzTraP2 interpolated the bands from 130 irreducible k-points. The sums over the Fermi surface are at 300 K, without spin–orbit coupling. The plasma frequency is Drude's, unscreened. All electrons are taken to have one mean free path λ, which isn't calculated. Correlations that make electrons heavier are left out."], "structure": {"cell": {"a": 7.059, "c": 3.493}, "sites": [["Hf", "2a", 0, 0, 0], ["Nb", "4h", 0.1743, 0.6743, 0.5], ["Ga", "4g", 0.3757, 0.8757, 0]], "relaxed_in": "r²SCAN", "starting_structure": "a calculated one from the Alexandria database"}, "values": {"plasma_frequency_eV": 4.02, "rms_fermi_velocity_1e5_m_per_s": 4.18, "resistivity_times_mean_free_path_1e-16_ohm_m2": 13.4, "lowest_plasma_frequency_eV": 3.03, "highest_plasma_frequency_eV": 5.48, "resistivity_times_mean_free_path_along_best_axis_1e-16_ohm_m2": 7.48, "resistivity_times_mean_free_path_along_worst_axis_1e-16_ohm_m2": 22.2}, "ground_state": {"method": "r²SCAN", "program": "dft", "energy_above_hull_meV_per_atom": 21, "magnetic_order": "none"}, "notes_on_the_results": {"notes": ["The plasma frequency is 3.03 eV in the ab plane and 5.48 along c, with a root mean square of 4.02. On their own k-mesh, these sums have 0.61 states per eV and atom at the Fermi level.", "The resistivity times λ is 22.2 × 10⁻¹⁶ Ω m² in the ab plane and 7.48 along c, with a harmonic mean of 13.4."]}, "run_times": {"this_property": ["r²SCAN single point with band energies (10 atoms, 252 k-points, bands at 54 k-points): 19 s on 4 vCPUs (AMD EPYC).", "r²SCAN single point with band energies, 2 runs (10 atoms, 252 k-points): 11 s (bands at 130 k-points) and 15 s (bands at 320 k-points) on 16 vCPUs (AMD EPYC).", "BoltzTraP2, band interpolation and Boltzmann transport, 2 runs (10 atoms, 6 bands): 3 s (54 irreducible k-points) and 3 s (130 irreducible k-points) on 4 vCPUs (Intel Xeon).", "Together these used 8.6 vCPU-minutes."]}}